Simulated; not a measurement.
{"step": "CH2NH2* → CHNH2* + H*", "face": "PtSi(011)", "about": "Part of a network of reactions for the thermal atomic layer deposition of PtSi on itself. The slab was cut from the crystal at rev-vdW-DF2's lattice (a = 5.657, b = 3.626, c = 5.967 Å), and is 8.2 Å thick, with its lowest 50% of atoms held and Si outermost. In rev-vdW-DF2 it had the lowest surface energy of 37 endings of 9 low-index faces that aren't polar, each in its smallest cell, at chemical potentials midway between those of the film's equilibria with its two neighbouring solids. In rev-vdW-DF2's tests of this slab with Cl, CO and an adatom, a finer k-mesh than the energies' moved an energy of adsorption by up to 0.02 eV (1.4%), and more held layers by 0.11 eV (9.7%), where the percentages are of those energies' mean size.", "method": "Plane-wave PAW DFT in our DFT code. rev-vdW-DF2 made the structures and vibrations, from starts that learned potentials proposed, and r²SCAN+rVV10, optB88-vdW and RPBE are single points on those structures. optB88-vdW is close kin to rev-vdW-DF2, so their agreement shows little, and RPBE has no dispersion, so it binds large fragments too weakly. A star marks what is adsorbed. Each fragment is alone in its cell on a clean face, where a film that grows is crowded and rough. Energies are electronic, with no zero-point energy unless they say so. The slab is Pt48Si48, with its lowest 48 atoms held, in a cell of 1.58 nm² by 25 Å, with a dipole correction. Its k-mesh is 2×2 shifted for structures and 2×2 shifted for energies, which are extrapolated from a Gaussian smearing of 0.2 eV. Each energy had a search for lower electronic states. rev-vdW-DF2's also tested for a magnet, and the other methods have spin only where it found one. Wavenumbers are with the slab held still, so by the reduced mass the stretch of a bond to one of its atoms is too low, by up to about half where that atom is much the lighter. Reactants and products are each at their lowest found, and apart, from runs that aren't among those timed here. Atoms count as bonded within 1.22 times the sum of their covalent radii plus 0.1 Å, and hollows of different stacking aren't told apart.", "search": "The learned potential PET-MAD began 18 scans and 40 guesses with the bonds half made, and refined the lowest, which it also tried at 24 other places. Another learned potential climbed from 32 copies of the lowest tops. DFT tried 4 of the lowest paths, and a lower one may exist. Moves between sites and conformers are taken to be faster than the step. One calculator jumped between all these structures, which is the likely cause of any warning on its trajectory's energy.", "known_errors": ["Against 15 barriers of small molecules on Ru, Rh, Ir and NiAl, derived from measurements (three are those of functionals that match molecular beams, one of them RPBE), the mean absolute error was 0.41 eV (46% of the mean size) in rev-vdW-DF2, 0.50 (55%) in r²SCAN+rVV10, 0.35 (39%) in optB88-vdW and 0.16 (18%) in RPBE. On average rev-vdW-DF2 put the 7 from the gas 0.56 eV (77%) too low, the 5 splittings on the surface 0.29 eV (31%) too low and the 3 recombinations 0.28 eV (22%) too high. In rev-vdW-DF2, 29 differences between them of over 0.2 eV (0.87 on average) were 58% off, and 86% had the right sign. So rev-vdW-DF2 missed our pass mark (0.2 eV and 25%, with differences under 50% off and 85% right in sign). RPBE met it. Trends between faces are barely tested. No measured case had a halogen, a precursor or a large ligand, or was on Mo or a silicide.", "A random 162 steps were searched again on PET-MAD alone, about three times as hard and from another seed. In rev-vdW-DF2 its top was over 0.1 eV lower (about 14% of a typical barrier) in 24, and that much higher in 11. Only 10 of the lower ones were converged saddles that lead to the products, and those were at most 0.5 eV lower.", "As a test of the program alone, VASP made r²SCAN+rVV10 single points on the same structures for 1099 steps of smaller fragments without spin. Its barriers differed from our DFT code's by a mean 0.004 eV (0.6% of their mean size), and by at most 0.03."], "outcome": "The top is a saddle that was converged on DFT's forces, with a negative curvature along its mode. DFT relaxations from its two sides gave the structures before and after it. Those could stop at 0.05 eV/Å, so either may be a shelf and no true minimum.", "top_above_the_reactants_eV": {"rev-vdW-DF2": 1.09, "r²SCAN+rVV10": 1.2, "optB88-vdW": 1.1, "RPBE": 1.18, "range": "0.11 eV, 10% of their mean size (0.11 eV without RPBE)"}, "reaction_energy_eV": {"rev-vdW-DF2": 0.15, "r²SCAN+rVV10": 0.1, "optB88-vdW": 0.12, "RPBE": 0.14, "range": "0.05 eV, 39% of their mean size (0.05 eV without RPBE)", "signs": "agree"}, "rates": {"about": "By transition-state theory, at kT/h over the highest in free energy of the top and the two sides, with no tunnelling, diffusion or count of equivalent paths. Where two fragments meet, a constant is per site, and is to be multiplied by both coverages. The adsorbate's atoms vibrate harmonically on a rigid slab, with imaginary modes and those under 50 cm⁻¹ raised to that, which understates the entropy of what is loosely bound.", "°C": [200, 300, 400], "forward": {"rev-vdW-DF2_zero_point_change_to_the_top_eV": -0.2, "rev-vdW-DF2_prefactor_over_the_top_at_300_°C_per_s": "2.4e+13", "log10_rate_constant_per_s": {"rev-vdW-DF2": [3.8, 5.5, 6.8], "r²SCAN+rVV10": [2.6, 4.6, 6.0], "optB88-vdW": [3.6, 5.4, 6.7], "RPBE": [2.8, 4.7, 6.1], "range": [1.2, 0.9, 0.8], "range_without_RPBE": [1.2, 0.9, 0.8]}}, "backward": {"rev-vdW-DF2_zero_point_change_to_the_top_eV": -0.06, "rev-vdW-DF2_prefactor_over_the_top_at_300_°C_per_s": "3.7e+12", "log10_rate_constant_per_s": {"rev-vdW-DF2": [3.1, 4.8, 6.0], "r²SCAN+rVV10": [1.5, 3.5, 4.8], "optB88-vdW": [2.7, 4.5, 5.7], "RPBE": [2.1, 3.9, 5.2], "range": [1.6, 1.3, 1.2], "range_without_RPBE": [1.6, 1.3, 1.2]}}}, "in_rev-vdW-DF2": {"apart": {"CH2NH2*": "C to 1 Si; N to 1 Si", "CHNH2*": "C to 1 Si", "H*": "H to 1 Si"}, "along_the_path": {"before": {"eV_against_the_top_on_the_structures_mesh": -1.08, "parting_C1–H3_Å": 1.1, "bonded": "C to 1 Si; N to 1 Si"}, "top": {"eV_against_the_top_on_the_structures_mesh": 0.0, "parting_C1–H3_Å": 1.78, "bonded": "C to 1 Si; H to 1 Pt"}, "after": {"eV_against_the_top_on_the_structures_mesh": -0.15, "parting_C1–H3_Å": 2.79, "bonded": "C to 1 Si; H to 1 Pt"}}, "at_the_top": {"bonds_to_the_slab_Å": {"C1–Si(s)": [1.88], "H3–Pt(s)": [1.73]}, "own_bonds_Å": {"C1–H2": 1.09, "C1–N4": 1.34, "N4–H5": 1.03, "N4–H6": 1.02}, "bader_charge_e": -0.38, "bader_charges_e": {"C1": -0.09, "H2": 0.08, "H3": -0.07, "N4": -1.12, "H5": 0.41, "H6": 0.41}, "work_function_eV": {"clean": 5.07, "with_it": 4.42}, "d_band_centre_of_the_bonded_atoms_when_clean_eV": -3.52, "largest_move_of_a_slab_atom_Å": 0.12, "wavenumbers_cm-1": "589i 86 105 277 298 490 541 602 666 896 1056 1281 1365 1450 1592 3050 3310 3499", "structure_Å": "C1 0.00 0.00 1.59; H2 -0.78 -0.32 2.28; H3 -0.22 -1.57 0.77; N4 1.22 0.15 2.11; H5 1.98 0.48 1.51; H6 1.49 -0.31 2.98; Si(s) -0.47 0.70 -0.09; Pt(s) -0.69 -1.64 -0.89"}}, "run_times": ["a search for a fragment's poses with the learned potential PET-MAD (102 atoms): 168 s on 16 vCPUs (Intel Xeon).", "a search for a step's saddles with the learned potential PET-MAD (102 atoms): 618 s on 16 vCPUs (Intel Xeon).", "rev-vdW-DF2 search for a saddle and its ends in our DFT code, with the learned potential PET-MAD choosing the steps, 2 runs (102 atoms): 1,022 to 2,211 s each on 16 vCPUs (AMD EPYC, Intel Xeon).", "rev-vdW-DF2 relaxation of a slab in our DFT code (96 atoms): 43 s on 16 vCPUs (AMD EPYC).", "rev-vdW-DF2 single point on a slab in our DFT code, with a search for lower electronic states, 3 runs (96 to 102 atoms): 25 to 323 s each on 16 vCPUs (AMD EPYC).", "r²SCAN+rVV10 single point on a slab in our DFT code, with a search for lower electronic states, 2 runs (96 to 102 atoms): 137 to 337 s each on 16 vCPUs (AMD EPYC, Intel Xeon).", "optB88-vdW single point on a slab in our DFT code, with a search for lower electronic states, 2 runs (96 to 102 atoms): 42 to 147 s each on 16 vCPUs (AMD EPYC, Intel Xeon).", "RPBE single point on a slab in our DFT code, with a search for lower electronic states, 2 runs (96 to 102 atoms): 25 to 78 s each on 16 vCPUs (AMD EPYC, Intel Xeon).", "searches for saddles and their ends with a learned potential, and not DFT (102 atoms): 17 s on one shared H100.", "rev-vdW-DF2 force constants of an adsorbate by finite differences in our DFT code (102 atoms): 1,587 s on 16 vCPUs (Intel Xeon)."]}